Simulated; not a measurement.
{"material": "amorphous SiO₂/largely crystalline HfO₂ with an oxide layer of 75% Ca and 25% Na", "family": "dipole layers between amorphous silica and largely crystalline hafnia", "design": {"dopant": "Ca", "codopant": "Na", "share": 25}, "added_cations_1e14_per_cm2": {"Ca": 5.44, "Na": 1.81}, "method": "Learned potentials made this structure. NEP89 quenched the two films, and PET-MAD relaxed them, and then, with every mass set to 25 u, melted the middle of the stack at 5000 K, held it at 3200 K for 4.5 ps, cooled it to 1400 K in 9 ps and then to 100 K, and relaxed it. r²SCAN at 500 eV (PAW, Γ point, dipole correction) then relaxed it for up to 12 steps, towards 0.12 eV/Å. Atoms tagged 0 stayed where the potentials put them, and those tagged 2 moved as one body. The undoped stacks' and crystalline oxides' values were calculated beforehand in the DFT code, with the same PAW files. A threshold shift is the vacuum step of a blank, which is the same stack with a layer of HfO₂, less this stack's.", "check_against_measurements": "This method missed its check: for six elements, differences between mean shifts were 0.32 V off, where 0.25 was allowed and predicting no change gives 0.44. That supports a large change's direction, and not its size. The other quantities are unchecked. No measured shift was compared for Ca. No measured shift was compared for Na.", "limits": "There is no silicon channel, gate metal or fixed charge, and the layer was put at the interface by hand. The potentials have no explicit long-range electrostatics. PET-MAD's energies favour large dipoles more than r²SCAN's do, so it probably exaggerates differences between layers. The slab's free faces can set its gap. The melt's height is fixed by an assumed volume for each oxide, which the added thickness mostly repeats.", "note": "This is one small glass. Its step scatters from glass to glass by 0.6 to 1.2 V, depending on the layer, so only the mean of many is a prediction. A state's shares are as the DFT code divides it among the atoms, and another division would give other shares.", "zero_of_the_shifts": "The blank only adds HfO₂ to HfO₂, which should shift nothing, yet its vacuum step lies 0.26 ± 0.05 V from that of the stack with no layer, for an unknown cause. So the zero of these shifts is unsure by about that much, and those from the blank were mostly more negative than the measured ones.", "threshold_shift_of_all_cells_V": {"mean": -1.138, "standard_error": 0.086, "cells": 128, "mean_from_the_stack_with_no_layer": -0.874}, "r2SCAN": {"vacuum_step_hafnia_less_silica_eV": -0.133, "slab_gap_eV": 4.18, "highest_filled_state_shares": {"O": 0.95, "Si": 0.0, "Hf": 0.05, "Na": 0.0, "Ca": 0.0}, "lowest_empty_state_shares": {"O": 0.66, "Si": 0.13, "Hf": 0.09, "Na": 0.07, "Ca": 0.06}, "threshold_shift_V": -1.489, "largest_force_left_eV_per_angstrom": 0.086, "dopants": {"Ca": {"effective_coordination_number": 4.71, "oxygen_bond_angstrom": 2.353, "share_of_its_oxygens_on_Si": 0.62, "share_of_its_oxygens_on_Hf": 0.54}, "Na": {"effective_coordination_number": 4.42, "oxygen_bond_angstrom": 2.481, "share_of_its_oxygens_on_Si": 0.6, "share_of_its_oxygens_on_Hf": 0.6}}, "Si_O_Si_bridges": 40, "oxygens_on_one_Si": 16, "O_O_bonds": 0}, "structure_from_the_learned_potentials": {"cell_angstrom": [10.5, 10.5, 28.0], "elements": "O Si O Si O O O Si Si Si Si O O O O O O O Si O O O O O O O O Si Si O O O Si Si Si Si O O O O O Si O Si Si O O Si O O O Si Si Si O O Si O O O O O O O O O O Si Si O O Si O O O O Hf O Hf O Hf O O O O O O O Hf O O O O Hf O Hf Hf Hf Hf Hf O O O O O O O O Hf Hf O O O O O O O O Hf Hf O O Hf O Hf O O Hf O Hf O Hf O O Hf O Hf O Hf Hf O Hf O O O Na O O O O Ca Ca O Ca O Ca Ca Na Ca", "tags": "111000110111011110001100110111010010110011110001111000000001000001000001122112111111121221121221221122221211112111222112122222222112112122121122111111111111111", "positions_angstrom": [[1.66, 1.041, 15.123], [1.024, 5.417, 16.431], [6.168, 2.372, 9.618], [8.991, 2.382, 6.171], [5.299, 9.043, 7.071], [9.316, 6.219, 5.086], [3.333, 9.89, 12.274], [4.766, 10.426, 12.917], [4.609, 7.704, 7.654], [1.785, 5.091, 11.01], [5.152, 2.022, 10.841], [1.868, 10.392, 10.09], [9.418, 9.768, 7.433], [1.248, 1.172, 12.258], [6.907, 5.648, 9.447], [1.58, 6.714, 10.693], [4.29, 5.225, 9.359], [3.86, 3.095, 7.959], [1.38, 1.75, 6.53], [6.755, 5.609, 5.078], [2.87, 4.988, 12.146], [4.983, 7.671, 9.244], [10.026, 8.776, 5.084], [5.055, 3.831, 5.819], [5.456, 6.461, 11.487], [8.527, 1.29, 10.027], [8.08, 2.36, 7.525], [5.455, 6.199, 9.924], [9.472, 5.303, 11.35], [8.344, 4.465, 12.044], [10.437, 7.407, 7.283], [4.21, 1.768, 17.157], [5.292, 5.45, 5.752], [2.692, 6.386, 6.102], [2.722, 0.966, 9.241], [8.342, 5.941, 8.711], [10.357, 9.616, 14.681], [9.728, 6.885, 11.798], [0.071, 2.704, 6.444], [8.96, 0.892, 5.467], [1.978, 4.268, 9.609], [1.833, 10.302, 11.719], [0.37, 4.454, 11.593], [0.378, 7.771, 11.032], [9.948, 10.167, 5.935], [8.339, 5.241, 7.27], [8.464, 3.611, 5.252], [7.472, 1.623, 8.893], [9.658, 1.705, 14.103], [0.988, 8.898, 12.029], [5.538, 0.523, 11.553], [4.161, 2.634, 6.437], [5.199, 0.071, 7.586], [8.218, 5.172, 5.652], [0.951, 0.298, 5.932], [2.693, 2.35, 5.765], [10.4, 7.28, 5.652], [2.547, 5.174, 7.196], [3.906, 0.121, 8.564], [10.307, 8.526, 9.719], [8.208, 7.57, 8.552], [5.4, 6.366, 7.118], [3.919, 6.022, 5.068], [6.625, 0.3, 8.293], [1.715, 1.569, 8.094], [3.54, 1.887, 10.347], [4.995, 1.237, 6.459], [9.597, 8.398, 8.283], [3.162, 4.442, 8.523], [3.12, 7.67, 6.996], [1.366, 6.71, 5.251], [0.052, 0.733, 15.026], [10.223, 4.488, 16.707], [1.77, 9.802, 22.927], [1.771, 6.304, 22.932], [0.447, 6.939, 16.731], [6.329, 4.607, 18.57], [1.768, 2.802, 22.928], [1.192, 8.222, 15.271], [0.215, 6.21, 19.27], [6.171, 0.982, 18.299], [7.95, 5.998, 18.78], [0.005, 2.931, 19.264], [5.481, 9.182, 13.658], [1.764, 5.89, 15.023], [4.175, 4.554, 20.918], [6.743, 3.43, 14.682], [9.425, 4.56, 20.917], [2.921, 8.053, 22.503], [5.803, 9.587, 19.203], [0.308, 9.888, 19.351], [9.428, 8.052, 20.919], [7.943, 3.606, 17.972], [2.918, 1.052, 22.5], [6.696, 1.055, 21.115], [9.542, 4.64, 18.712], [0.335, 9.802, 21.398], [5.586, 6.304, 21.402], [7.422, 7.947, 18.691], [0.529, 8.078, 18.501], [9.422, 1.059, 20.916], [1.45, 4.554, 21.114], [9.461, 9.806, 22.866], [9.459, 2.806, 22.868], [9.063, 8.521, 17.94], [9.463, 6.304, 22.874], [5.087, 3.1, 11.985], [4.896, 6.437, 14.48], [4.29, 8.103, 18.572], [4.942, 8.271, 15.505], [6.7, 4.555, 21.112], [1.701, 1.359, 18.137], [1.396, 9.283, 16.882], [6.499, 8.154, 16.931], [4.171, 1.054, 20.918], [7.022, 6.304, 22.931], [4.212, 9.805, 22.876], [6.656, 1.175, 16.38], [5.286, 2.389, 15.401], [8.167, 1.054, 22.5], [4.21, 9.573, 17.009], [4.212, 6.301, 22.871], [8.171, 8.053, 22.502], [1.455, 8.053, 21.112], [2.918, 4.552, 22.502], [7.019, 2.806, 22.929], [6.702, 8.052, 21.114], [5.582, 2.805, 21.402], [7.021, 9.802, 22.929], [10.059, 1.053, 18.603], [4.512, 1.105, 13.995], [5.583, 9.803, 21.403], [5.216, 4.386, 16.972], [8.062, 0.724, 18.581], [0.332, 2.804, 21.399], [4.06, 7.004, 16.884], [8.169, 4.554, 22.502], [1.446, 1.053, 21.111], [2.668, 0.458, 16.756], [0.334, 6.305, 21.402], [5.63, 2.79, 19.251], [3.804, 5.304, 15.797], [4.177, 8.059, 20.921], [4.209, 2.803, 22.87], [9.889, 0.991, 16.545], [6.675, 9.309, 10.176], [9.483, 5.424, 9.696], [2.284, 4.779, 17.24], [3.007, 8.464, 14.652], [3.783, 3.611, 14.777], [2.92, 2.777, 12.924], [8.546, 2.848, 15.808], [5.533, 6.501, 19.222], [3.663, 7.176, 12.646], [2.457, 7.941, 18.845], [6.244, 4.752, 12.914], [3.042, 3.107, 18.687], [8.236, 9.812, 16.201], [9.608, 2.156, 11.877]]}, "structure_after_r2SCAN": {"cell_angstrom": [10.5, 10.5, 28.0], "elements": "O Si O Si O O O Si Si Si Si O O O O O O O Si O O O O O O O O Si Si O O O Si Si Si Si O O O O O Si O Si Si O O Si O O O Si Si Si O O Si O O O O O O O O O O Si Si O O Si O O O O Hf O Hf O Hf O O O O O O O Hf O O O O Hf O Hf Hf Hf Hf Hf O O O O O O O O Hf Hf O O O O O O O O Hf Hf O O Hf O Hf O O Hf O Hf O Hf O O Hf O Hf O Hf Hf O Hf O O O Na O O O O Ca Ca O Ca O Ca Ca Na Ca", "tags": "111000110111011110001100110111010010110011110001111000000001000001000001122112111111121221121221221122221211112111222112122222222112112122121122111111111111111", "positions_angstrom": [[1.434, 1.149, 14.984], [0.74, 5.519, 16.242], [6.134, 2.383, 9.58], [8.991, 2.382, 6.171], [5.299, 9.043, 7.071], [9.316, 6.219, 5.086], [3.265, 9.95, 12.193], [4.668, 10.498, 12.875], [4.609, 7.704, 7.654], [1.753, 5.123, 10.974], [5.114, 2.066, 10.813], [1.836, 10.358, 10.037], [9.418, 9.768, 7.433], [1.141, 1.198, 12.148], [6.898, 5.654, 9.436], [1.536, 6.744, 10.652], [4.289, 5.234, 9.346], [3.86, 3.095, 7.959], [1.38, 1.75, 6.53], [6.755, 5.609, 5.078], [2.857, 5.037, 12.084], [4.968, 7.681, 9.236], [10.026, 8.776, 5.084], [5.055, 3.831, 5.819], [5.434, 6.524, 11.462], [8.487, 1.276, 10.012], [8.08, 2.36, 7.525], [5.449, 6.214, 9.912], [9.443, 5.322, 11.355], [8.3, 4.498, 12.03], [10.437, 7.407, 7.283], [3.976, 1.822, 17.062], [5.292, 5.45, 5.752], [2.692, 6.386, 6.102], [2.707, 0.948, 9.234], [8.342, 5.941, 8.711], [10.123, 9.734, 14.486], [9.693, 6.906, 11.793], [0.071, 2.704, 6.444], [8.96, 0.892, 5.467], [1.953, 4.286, 9.584], [1.756, 10.325, 11.666], [0.349, 4.488, 11.586], [0.338, 7.787, 11.026], [9.948, 10.167, 5.935], [8.339, 5.241, 7.27], [8.464, 3.611, 5.252], [7.445, 1.63, 8.882], [9.459, 1.828, 13.973], [0.942, 8.91, 12.024], [5.49, 0.58, 11.534], [4.161, 2.634, 6.437], [5.199, 0.071, 7.586], [8.218, 5.172, 5.652], [0.951, 0.298, 5.932], [2.693, 2.35, 5.765], [10.4, 7.28, 5.652], [2.547, 5.174, 7.196], [3.906, 0.121, 8.564], [10.281, 8.553, 9.72], [8.208, 7.57, 8.552], [5.4, 6.366, 7.118], [3.919, 6.022, 5.068], [6.625, 0.3, 8.293], [1.715, 1.569, 8.094], [3.497, 1.898, 10.324], [4.995, 1.237, 6.459], [9.597, 8.398, 8.283], [3.162, 4.442, 8.523], [3.12, 7.67, 6.996], [1.366, 6.71, 5.251], [-0.172, 0.829, 14.888], [9.932, 4.607, 16.531], [1.471, 9.938, 22.756], [1.472, 6.44, 22.761], [0.173, 7.049, 16.521], [6.056, 4.728, 18.424], [1.469, 2.938, 22.757], [0.949, 8.312, 15.06], [-0.076, 6.345, 19.091], [5.928, 1.101, 18.19], [7.675, 6.124, 18.626], [-0.253, 3.061, 19.085], [5.363, 9.238, 13.594], [1.496, 5.96, 14.833], [3.876, 4.691, 20.747], [6.522, 3.563, 14.641], [9.126, 4.696, 20.746], [2.622, 8.189, 22.332], [5.527, 9.713, 19.04], [0.039, 9.995, 19.175], [9.129, 8.188, 20.747], [7.665, 3.733, 17.819], [2.618, 1.189, 22.329], [6.397, 1.191, 20.944], [9.266, 4.772, 18.552], [0.036, 9.938, 21.227], [5.287, 6.44, 21.231], [7.161, 8.064, 18.56], [0.249, 8.196, 18.292], [9.122, 1.195, 20.744], [1.151, 4.691, 20.942], [9.162, 9.942, 22.695], [9.16, 2.943, 22.697], [8.778, 8.638, 17.772], [9.164, 6.44, 22.703], [5.034, 3.176, 11.919], [4.684, 6.487, 14.372], [4.001, 8.194, 18.442], [4.719, 8.321, 15.414], [6.401, 4.692, 20.941], [1.454, 1.427, 17.99], [1.139, 9.378, 16.67], [6.259, 8.243, 16.781], [3.872, 1.19, 20.747], [6.723, 6.44, 22.76], [3.913, 9.941, 22.705], [6.422, 1.274, 16.268], [5.066, 2.52, 15.354], [7.868, 1.191, 22.329], [3.93, 9.621, 16.857], [3.913, 6.438, 22.7], [7.872, 8.189, 22.331], [1.156, 8.19, 20.941], [2.618, 4.688, 22.331], [6.72, 2.942, 22.758], [6.403, 8.189, 20.943], [5.283, 2.941, 21.231], [6.722, 9.939, 22.757], [9.806, 1.169, 18.457], [4.357, 1.186, 13.917], [5.284, 9.939, 21.232], [4.926, 4.438, 16.835], [7.818, 0.829, 18.431], [0.033, 2.941, 21.228], [3.828, 7.05, 16.765], [7.87, 4.691, 22.33], [1.147, 1.19, 20.94], [2.424, 0.541, 16.613], [0.035, 6.441, 21.231], [5.367, 2.92, 19.102], [3.524, 5.38, 15.655], [3.878, 8.196, 20.75], [3.91, 2.94, 22.699], [9.652, 1.079, 16.396], [6.638, 9.375, 10.272], [9.479, 5.425, 9.696], [1.988, 4.881, 17.073], [2.789, 8.513, 14.502], [3.52, 3.657, 14.681], [2.802, 2.797, 12.824], [8.334, 2.951, 15.688], [5.256, 6.615, 19.066], [3.568, 7.257, 12.546], [2.169, 8.015, 18.655], [6.148, 4.844, 12.889], [2.75, 3.2, 18.55], [7.964, 9.923, 16.047], [9.539, 2.209, 11.798]]}, "run_times": ["melt and quench of 2 cells with the learned potential PET-MAD, 64 runs (159 atoms): 2,047 to 5,089 s each on 4 vCPUs (AMD EPYC, Intel Xeon).", "r²SCAN relaxation, 128 runs (159 atoms): 94 to 1,174 s each on 16 vCPUs (AMD EPYC, Intel Xeon).", "HSE06 single point, 4 runs (159 atoms): 416 to 817 s each on 16 vCPUs (AMD EPYC, Intel Xeon)."]}